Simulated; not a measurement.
{"material": "amorphous SiO₂/largely crystalline HfO₂ with an oxide layer of 50% Al and 50% Ga", "family": "dipole layers between amorphous silica and largely crystalline hafnia", "design": {"dopant": "Ga", "codopant": "Al", "share": 50}, "added_cations_1e14_per_cm2": {"Al": 3.63, "Ga": 3.63}, "method": "Learned potentials made this structure. NEP89 quenched the two films, and PET-MAD relaxed them, and then, with every mass set to 25 u, melted the middle of the stack at 5000 K, held it at 3200 K for 4.5 ps, cooled it to 1400 K in 9 ps and then to 100 K, and relaxed it. r²SCAN at 500 eV (PAW, Γ point, dipole correction) then relaxed it for up to 12 steps, towards 0.12 eV/Å. Atoms tagged 0 stayed where the potentials put them, and those tagged 2 moved as one body. The undoped stacks' and crystalline oxides' values were calculated beforehand in the DFT code, with the same PAW files. A threshold shift is the vacuum step of a blank, which is the same stack with a layer of HfO₂, less this stack's.", "check_against_measurements": "This method missed its check: for six elements, differences between mean shifts were 0.32 V off, where 0.25 was allowed and predicting no change gives 0.44. That supports a large change's direction, and not its size. The other quantities are unchecked. Measured with Al alone, in other stacks: +40 mV for each 10¹⁴/cm² (Suarez-Segovia et al., IEEE Electron Device Letters), and +0.12 V for 0.56 nm of its oxide (Zheng et al., IEEE Transactions on Electron Devices, 2022). No measured shift was compared for Ga.", "limits": "There is no silicon channel, gate metal or fixed charge, and the layer was put at the interface by hand. The potentials have no explicit long-range electrostatics. PET-MAD's energies favour large dipoles more than r²SCAN's do, so it probably exaggerates differences between layers. The slab's free faces can set its gap. The melt's height is fixed by an assumed volume for each oxide, which the added thickness mostly repeats.", "note": "This is one small glass. Its step scatters from glass to glass by 0.6 to 1.2 V, depending on the layer, so only the mean of many is a prediction. A state's shares are as the DFT code divides it among the atoms, and another division would give other shares.", "zero_of_the_shifts": "The blank only adds HfO₂ to HfO₂, which should shift nothing, yet its vacuum step lies 0.26 ± 0.05 V from that of the stack with no layer, for an unknown cause. So the zero of these shifts is unsure by about that much, and those from the blank were mostly more negative than the measured ones.", "threshold_shift_of_all_cells_V": {"mean": 0.173, "standard_error": 0.076, "cells": 128, "mean_from_the_stack_with_no_layer": 0.437}, "r2SCAN": {"vacuum_step_hafnia_less_silica_eV": -3.228, "slab_gap_eV": 0.518, "highest_filled_state_shares": {"O": 0.93, "Si": 0.07, "Hf": 0.0, "Ga": 0.0, "Al": 0.0}, "lowest_empty_state_shares": {"O": 0.39, "Si": 0.0, "Hf": 0.61, "Ga": 0.0, "Al": 0.0}, "threshold_shift_V": 2.312, "largest_force_left_eV_per_angstrom": 0.059, "dopants": {"Al": {"effective_coordination_number": 3.98, "oxygen_bond_angstrom": 1.778, "share_of_its_oxygens_on_Si": 0.47, "share_of_its_oxygens_on_Hf": 0.47}, "Ga": {"effective_coordination_number": 3.8, "oxygen_bond_angstrom": 1.843, "share_of_its_oxygens_on_Si": 0.58, "share_of_its_oxygens_on_Hf": 0.25}}, "Si_O_Si_bridges": 38, "oxygens_on_one_Si": 20, "O_O_bonds": 0}, "structure_from_the_learned_potentials": {"cell_angstrom": [10.5, 10.5, 29.0], "elements": "O O O O O O O O O O Si O O Si O Si O Si Si Si O O Si O Si Si O O O O O O O O O Si Si Si Si O O O O Si Si Si Si O O O O O O Si O Si Si Si O Si Si O O O Si O O O O O O O O O Hf O O Hf O O O O Hf Hf O Hf Hf O O O O O O O Hf Hf Hf O O O Hf O O O O Hf O O O O O Hf Hf O O O O Hf O O O Hf Hf O O Hf Hf O O O Hf O Hf O O Hf Hf O Hf O Hf O O O O Ga O O O O O Al O Ga Ga O Al Al Ga O Al O O O", "tags": "11111101011001100110110011000111111010000000110010101101010001010100000021221212222211112112111112211221111222121222221121212211222221111121221111111111111111111111", "positions_angstrom": [[0.71, 4.175, 13.312], [7.251, 6.528, 13.353], [9.778, 10.488, 11.094], [1.56, 0.393, 9.858], [10.062, 4.659, 10.984], [9.112, 2.556, 12.388], [4.453, 9.65, 6.965], [4.928, 9.775, 12.838], [8.537, 1.467, 6.516], [3.171, 8.848, 15.66], [6.183, 6.309, 14.556], [7.376, 3.233, 5.203], [0.946, 4.693, 7.205], [9.122, 2.848, 16.222], [4.829, 7.219, 14.278], [6.876, 3.673, 9.127], [5.668, 2.308, 6.728], [7.251, 8.677, 16.188], [1.962, 1.892, 10.358], [7.638, 4.477, 6.244], [7.559, 4.65, 10.195], [6.966, 2.116, 9.609], [7.037, 1.801, 5.988], [3.736, 7.984, 9.024], [9.924, 1.138, 12.215], [0.038, 10.331, 9.654], [4.227, 7.091, 6.617], [0.634, 2.072, 6.797], [2.06, 8.692, 7.098], [7.426, 8.935, 12.297], [5.903, 4.79, 14.93], [4.058, 5.788, 10.62], [5.885, 0.1, 10.79], [0.723, 2.187, 11.528], [1.88, 8.168, 17.699], [10.15, 5.696, 7.229], [1.903, 9.518, 16.673], [1.544, 3.213, 7.534], [5.978, 0.838, 9.375], [6.539, 0.26, 5.611], [0.088, 8.867, 8.931], [5.784, 6.479, 8.594], [7.687, 3.846, 7.742], [4.573, 2.698, 7.854], [8.245, 7.527, 12.513], [4.738, 6.939, 9.812], [0.469, 8.68, 7.349], [9.09, 5.178, 6.104], [5.566, 7.948, 10.829], [5.279, 3.87, 8.769], [6.823, 7.089, 15.9], [10.352, 9.984, 6.573], [3.272, 1.865, 11.284], [5.959, 9.226, 11.671], [9.738, 0.863, 8.703], [10.369, 3.597, 12.116], [5.798, 6.813, 6.986], [8.921, 5.533, 10.211], [4.536, 1.378, 8.81], [9.944, 0.983, 7.103], [3.575, 8.362, 7.435], [8.615, 6.867, 11.062], [6.461, 5.6, 6.157], [5.608, 2.341, 13.399], [6.073, 9.755, 6.828], [7.779, 2.729, 15.412], [9.519, 5.755, 8.722], [6.605, 8.215, 6.676], [3.15, 3.108, 7.193], [6.627, 10.364, 8.244], [1.504, 2.949, 9.122], [10.481, 7.232, 6.832], [4.612, 1.332, 21.979], [2.73, 10.451, 20.049], [1.11, 8.053, 23.369], [1.107, 9.307, 21.786], [5.226, 2.094, 16.284], [6.358, 5.468, 22.269], [2.83, 5.826, 16.344], [1.112, 6.581, 21.981], [6.358, 4.093, 23.739], [8.106, 9.309, 21.786], [9.859, 5.47, 22.269], [4.611, 2.801, 23.371], [8.556, 9.302, 15.521], [0.984, 3.928, 19.727], [9.967, 1.27, 18.551], [9.857, 5.232, 20.099], [8.109, 6.584, 21.979], [8.902, 3.01, 17.846], [4.103, 2.272, 18.82], [1.112, 4.055, 21.789], [9.856, 7.99, 19.296], [6.292, 10.466, 20.114], [3.017, 6.38, 18.293], [1.149, 8.981, 19.644], [1.38, 4.647, 15.14], [2.861, 1.654, 23.796], [2.859, 4.094, 23.747], [10.189, 3.981, 15.87], [8.2, 3.96, 19.617], [9.854, 1.655, 23.796], [2.861, 6.905, 23.797], [4.789, 5.206, 18.196], [6.538, 2.774, 19.286], [6.347, 6.603, 18.433], [1.1, 5.363, 18.263], [6.359, 9.345, 23.744], [8.11, 1.337, 21.97], [4.609, 6.583, 21.977], [4.537, 10.388, 18.262], [9.857, 0.219, 22.27], [4.797, 3.903, 19.689], [6.358, 6.902, 23.796], [9.859, 6.905, 23.795], [4.615, 9.308, 21.784], [4.606, 4.056, 21.788], [2.859, 0.219, 22.269], [4.633, 7.678, 18.101], [9.79, 2.676, 20.069], [1.108, 1.332, 21.986], [4.588, 9.003, 19.693], [4.611, 8.053, 23.369], [9.838, 10.409, 20.125], [2.86, 9.346, 23.738], [8.109, 2.803, 23.365], [5.978, 1.222, 18.074], [6.446, 5.213, 20.138], [8.109, 4.061, 21.783], [6.364, 1.652, 23.793], [8.108, 8.053, 23.37], [9.858, 4.096, 23.74], [6.362, 0.216, 22.268], [2.9, 4.88, 20.019], [1.414, 2.217, 18.739], [9.887, 6.416, 18.066], [7.985, 9.358, 19.606], [10.108, 6.78, 16.207], [1.109, 2.804, 23.373], [2.587, 3.182, 15.404], [2.86, 5.466, 22.273], [9.854, 9.346, 23.741], [2.819, 7.775, 19.962], [7.537, 8.356, 17.796], [7.979, 0.456, 18.268], [3.203, 7.078, 15.069], [0.703, 9.379, 15.522], [3.606, 0.705, 14.318], [9.604, 7.83, 13.292], [1.625, 6.65, 14.233], [10.118, 0.502, 13.63], [9.805, 10.462, 15.227], [6.409, 7.911, 19.959], [0.138, 7.657, 14.721], [4.604, 9.624, 14.685], [0.835, 10.229, 18.034], [2.84, 1.05, 18.59], [6.133, 3.035, 14.887], [4.363, 1.298, 12.679], [8.096, 5.516, 18.174], [3.508, 1.768, 15.701], [2.646, 0.58, 16.795], [6.005, 9.67, 15.879], [9.873, 1.35, 16.329]]}, "structure_after_r2SCAN": {"cell_angstrom": [10.5, 10.5, 29.0], "elements": "O O O O O O O O O O Si O O Si O Si O Si Si Si O O Si O Si Si O O O O O O O O O Si Si Si Si O O O O Si Si Si Si O O O O O O Si O Si Si Si O Si Si O O O Si O O O O O O O O O Hf O O Hf O O O O Hf Hf O Hf Hf O O O O O O O Hf Hf Hf O O O Hf O O O O Hf O O O O O Hf Hf O O O O Hf O O O Hf Hf O O Hf Hf O O O Hf O Hf O O Hf Hf O Hf O Hf O O O O Ga O O O O O Al O Ga Ga O Al Al Ga O Al O O O", "tags": "11111101011001100110110011000111111010000000110010101101010001010100000021221212222211112112111112211221111222121222221121212211222221111121221111111111111111111111", "positions_angstrom": [[0.388, 4.036, 13.401], [7.244, 6.445, 13.201], [9.673, 10.441, 11.04], [1.508, 0.384, 9.91], [10.006, 4.757, 11.037], [8.924, 2.53, 12.187], [4.453, 9.65, 6.965], [4.786, 9.728, 12.765], [8.537, 1.467, 6.516], [3.018, 8.755, 15.366], [6.084, 6.199, 14.304], [7.376, 3.233, 5.203], [0.946, 4.693, 7.205], [8.941, 2.702, 16.064], [4.735, 7.053, 13.966], [6.876, 3.673, 9.127], [5.668, 2.308, 6.728], [7.066, 8.582, 16.008], [1.881, 1.906, 10.343], [7.638, 4.477, 6.244], [7.553, 4.645, 10.202], [6.971, 2.109, 9.617], [7.037, 1.801, 5.988], [3.736, 7.984, 9.024], [9.783, 1.141, 12.096], [0.007, 10.312, 9.643], [4.227, 7.091, 6.617], [0.634, 2.072, 6.797], [2.06, 8.692, 7.098], [7.3, 8.945, 12.314], [5.846, 4.691, 14.748], [3.984, 5.741, 10.599], [5.799, 0.105, 10.792], [0.608, 2.202, 11.492], [1.799, 8.097, 17.468], [10.15, 5.696, 7.229], [1.776, 9.411, 16.415], [1.544, 3.213, 7.534], [5.978, 0.838, 9.375], [6.539, 0.26, 5.611], [0.088, 8.867, 8.931], [5.784, 6.479, 8.594], [7.687, 3.846, 7.742], [4.573, 2.698, 7.854], [8.144, 7.546, 12.382], [4.672, 6.859, 9.805], [0.469, 8.68, 7.349], [9.09, 5.178, 6.104], [5.543, 7.904, 10.794], [5.279, 3.87, 8.769], [6.629, 7.018, 15.675], [10.352, 9.984, 6.573], [3.194, 1.917, 11.236], [5.852, 9.191, 11.62], [9.738, 0.863, 8.703], [10.193, 3.579, 12.065], [5.798, 6.813, 6.986], [8.877, 5.571, 10.177], [4.536, 1.378, 8.81], [9.944, 0.983, 7.103], [3.575, 8.362, 7.435], [8.525, 6.955, 10.921], [6.461, 5.6, 6.157], [5.574, 2.234, 13.207], [6.073, 9.755, 6.828], [7.68, 2.589, 15.144], [9.519, 5.755, 8.722], [6.605, 8.215, 6.676], [3.15, 3.108, 7.193], [6.627, 10.364, 8.244], [1.504, 2.949, 9.122], [10.481, 7.232, 6.832], [4.389, 1.081, 21.73], [2.522, 10.253, 19.821], [0.887, 7.802, 23.119], [0.884, 9.056, 21.536], [5.074, 2.021, 16.09], [6.136, 5.217, 22.019], [2.712, 5.825, 16.088], [0.889, 6.33, 21.732], [6.135, 3.843, 23.489], [7.883, 9.058, 21.536], [9.636, 5.219, 22.019], [4.389, 2.55, 23.121], [8.373, 9.213, 15.369], [0.777, 3.75, 19.474], [9.745, 1.072, 18.344], [9.634, 5.018, 19.82], [7.886, 6.333, 21.729], [8.544, 2.735, 17.658], [3.867, 2.075, 18.562], [0.89, 3.805, 21.539], [9.707, 7.741, 18.967], [6.082, 10.232, 19.889], [2.839, 6.226, 18.029], [0.948, 8.779, 19.362], [1.128, 4.646, 15.127], [2.638, 1.403, 23.547], [2.636, 3.844, 23.498], [9.967, 3.921, 15.978], [7.953, 3.738, 19.366], [9.632, 1.404, 23.546], [2.638, 6.654, 23.547], [4.569, 5.018, 17.965], [6.287, 2.549, 19.082], [6.142, 6.401, 18.179], [0.936, 5.192, 17.989], [6.136, 9.094, 23.495], [7.887, 1.086, 21.721], [4.387, 6.333, 21.728], [4.337, 10.194, 18.037], [9.634, -0.032, 22.02], [4.566, 3.69, 19.433], [6.135, 6.652, 23.546], [9.636, 6.654, 23.545], [4.393, 9.057, 21.534], [4.384, 3.805, 21.538], [2.636, -0.032, 22.019], [4.462, 7.502, 17.851], [9.569, 2.479, 19.836], [0.886, 1.081, 21.736], [4.384, 8.798, 19.441], [4.388, 7.802, 23.119], [9.634, 10.163, 19.884], [2.637, 9.095, 23.488], [7.887, 2.552, 23.115], [5.773, 1.016, 17.801], [6.224, 4.996, 19.894], [7.887, 3.81, 21.533], [6.141, 1.401, 23.544], [7.886, 7.802, 23.12], [9.635, 3.846, 23.491], [6.139, -0.035, 22.019], [2.675, 4.664, 19.803], [1.194, 2.034, 18.544], [9.671, 6.156, 17.752], [7.776, 9.14, 19.368], [10.099, 6.568, 15.921], [0.887, 2.554, 23.124], [2.328, 3.169, 15.442], [2.638, 5.216, 22.024], [9.632, 9.095, 23.492], [2.613, 7.564, 19.723], [7.364, 8.157, 17.589], [7.77, 0.229, 18.062], [3.11, 6.977, 14.701], [0.543, 9.267, 15.312], [3.465, 0.757, 14.16], [9.51, 7.905, 13.131], [1.505, 6.516, 13.964], [9.987, 0.552, 13.529], [9.635, 10.347, 15.031], [6.203, 7.685, 19.725], [0.086, 7.566, 14.468], [4.433, 9.694, 14.574], [0.676, 10.098, 17.809], [2.593, 0.863, 18.369], [6.041, 2.948, 14.675], [4.309, 1.237, 12.494], [7.865, 5.294, 17.901], [3.312, 1.777, 15.557], [2.488, 0.467, 16.568], [5.839, 9.643, 15.804], [9.716, 1.22, 16.166]]}, "run_times": ["melt and quench of 2 cells with the learned potential PET-MAD, 64 runs (164 atoms): 2,013 to 5,082 s each on 4 vCPUs (AMD EPYC, Intel Xeon).", "r²SCAN relaxation, 128 runs (164 atoms): 107 to 628 s each on 16 vCPUs (AMD EPYC, Intel Xeon).", "HSE06 single point, 4 runs (164 atoms): 346 to 918 s each on 16 vCPUs (AMD EPYC, Intel Xeon)."]}